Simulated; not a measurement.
{"formula": "CoPt12Cu3", "space_group": "P4/mmm", "property": "electric field gradients and quadrupole couplings", "method": {"name": "r²SCAN", "program": "dft", "known_error": "In our tests on 74 crystals, none a known magnet or with a U, 83 quadrupole couplings lay typically 10% from the measured ones, but small ones can be far off, and in four salts with nearly degenerate d orbitals Fe's Mössbauer splittings were mostly 1.6 to 3 times too large."}, "notes": ["Spin–orbit coupling is left out, which can move the gradients at and beside Pt. In our tests it moved some heavy elements' by next to nothing, and Bi's in Bi₂Se₃ by over half.", "The gradients are those of the magnetic state, whose order, uneven filling of the orbitals or slight distortion can give a site a gradient or an asymmetry that the structure's symmetry forbids.", "The remaining notes are on the crystal's structure and ground state.", "r²SCAN puts the magnetic metals Cr, Fe and Co too low in energy beside many of their compounds, so one that has been made can seem unstable, most of all where that element is among its competing phases.", "r²SCAN can give a metal moments that are too large, or that the real one lacks, and can choose the wrong order."], "caution": "Some of these results are doubtful; see the notes after them.", "structure": {"cell": {"a": 3.863, "c": 15.48}, "sites": [["Co", "1a", 0, 0, 0], ["Pt", "1c", 0.5, 0.5, 0], ["Pt", "1d", 0.5, 0.5, 0.5], ["Pt", "2h", 0.5, 0.5, 0.25], ["Pt", "4i", 0, 0.5, 0.1249], ["Pt", "4i", 0, 0.5, 0.3751], ["Cu", "1b", 0, 0, 0.5], ["Cu", "2g", 0, 0, 0.2507]], "relaxed_in": "r²SCAN", "starting_structure": "a calculated one from the Alexandria database"}, "values": {"sites": null}, "ground_state": {"method": "r²SCAN", "program": "dft", "energy_above_hull_meV_per_atom": 1, "magnetic_order": "antiferromagnetic"}, "notes_on_the_results": {"notes": ["The gradients are for atoms at rest. Vzz is the tensor's principal value of largest size, in 10²¹ V/m², and η its asymmetry. A site's number counts its element's sites in the structure's order. None is given as a value, since a gradient at Pt didn't settle.", "At Pt1, Vzz = −10.0 along c and η = 0.04. A coarser mesh of k-points changes it by 6%.", "At Pt2, Vzz = −5.90 along c and η = 0.04. A coarser mesh of k-points changes it by 14%.", "At Pt3, Vzz = −5.98 along c and η = 0.04. A coarser mesh of k-points changes it by 15%.", "The gradient at Pt4 didn't settle, since its Vzz of about −7.80 changes by 2.09 on a coarser mesh of k-points.", "At Pt5, Vzz = −6.53 at right angles to c and η = 0.05 to 0.08. A coarser mesh of k-points changes it by 18%.", "By Löwdin's projections, Pt1's d orbitals hold 8.98 electrons, and dxy + dx²−y² − (dxz + dyz)/2 − dz² is +0.08, with z along the axis of Vzz; Pt3's d orbitals hold 9.00 electrons, and dxy + dx²−y² − (dxz + dyz)/2 − dz² is +0.11, with z along the axis of Vzz; Pt5's d orbitals hold 9.00 electrons, and dxy + dx²−y² − (dxz + dyz)/2 − dz² is +0.10, with z along the axis of Vzz. These counts move charge from anions to cations, so they compare only between sites with like neighbours, and to about 0.03 electron. A positive imbalance makes Vzz more positive, but uneven p orbitals, which aren't counted, often outweigh it.", "Vzz at other sites: Co −0.56, Cu1 −0.36, Cu2 +0.21 (with η = 0.92, so of unsure sign). Vzz at Co and Cu is unsure, since it changes much with the k-points.", "At another element's site that isn't called unsure, a coarser mesh of k-points may change the gradient by up to a quarter, or by 0.04 × 10²¹ V/m² where it is small."]}, "run_times": {"this_property": ["r²SCAN single point with electric field gradients, 2 runs (32 atoms, spin-polarised, 800 eV cutoff): 2.9 min (112 k-points) and 13 min (224 k-points) on 16 vCPUs.", "r²SCAN single point (32 atoms, 486 k-points, spin-polarised): 11 min on 16 vCPUs (Intel Xeon).", "Together these used 7.1 vCPU-hours."]}}